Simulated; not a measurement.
{"formula": "CaMg(CO3)2", "space_group": "R-3", "property": "the elastic constants, and the bulk, shear and Young's moduli", "method": {"name": "small strains, starting from the crystal as relaxed in SCAN", "program": "VASP 6.6.1", "run_in": "SCAN", "as_run": ["VASP strained the relaxed crystal, in SCAN."], "by_quantity": ["bulk modulus: SCAN, Hill's mean"], "in_general": "The cell is strained slightly along each independent direction, its atoms are relaxed, and the elastic constants are read from the stresses, in the ground state's own method and magnetic order. The moduli are Hill's means for a dense polycrystal at 0 K. They say how a perfect crystal gives at first, and nothing of when it yields or breaks. Our DFT code, VASP or ABINIT gives the forces and stresses, and our own scripts fit the constants to them. Outside our DFT code they also relax the atoms, and they correct VASP's stress for its cutoff."}, "notes": ["VASP strained the relaxed crystal, in SCAN."], "values": {"bulk_modulus_in_GPa": 102, "shear_modulus_in_GPa": 51, "Young's_modulus_in_GPa": 130}, "structure": {"cell": {"a": 4.794, "c": 15.867}, "sites": [["Ca", "3a", 0, 0, 0], ["Mg", "3b", 0, 0, 0.5], ["C", "6c", 0, 0, 0.2425], ["O", "18f", 0.0342, 0.2829, 0.2435]], "relaxed_in": "SCAN", "starting_structure": "a measured one from the Crystallography Open Database"}, "notes_on_the_results": {"notes": ["Elastic constants in GPa (atoms relaxed under strains of about 1%, x along a and y in the plane of a and b): C₁₁ = 219, C₁₂ = 73.5, C₁₃ = 63.9, C₃₃ = 121, C₄₄ = 45.0, C₁₄ = 21.3, C₁₅ = −12.0.", "A polycrystal, by Hill's mean: bulk modulus 102 GPa, shear modulus 50.6 GPa, Young's modulus 130 GPa, Poisson's ratio 0.29."]}, "run_times": {"this_calculation": ["The learned potential PET-OMat, finite-difference Hessian to precondition DFT's relaxation, 5 runs (10 atoms): 9 to 11 s each on 4 vCPUs (AMD EPYC), summing to 50 s.", "VASP, SCAN relaxation in a fixed cell for the elastic constants, 5 runs (10 atoms, 196 k-points): from 2.4 min (3 steps) to 7.0 min (6 steps) on 16 vCPUs, summing to 25 min.", "Together these used 6.7 vCPU-hours."]}}